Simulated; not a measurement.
{"series": "Ions by the loss of Me from TiCp₄₋ₙMeₙ, in the gas", "what_changes": "the number of Cp ligands that Me replaces, n", "about": "These values are gathered from the members' own records, and the series may have further members that aren't given here. A pair of members is compared in the methods that have both. The methods disagree on it if two put it in opposite orders, each by more than any stated margin, and it's otherwise too close to tell if one is within that margin. Signs are counted likewise. A percentage is null where the mean size is within the margin. Agreement between methods doesn't show that they're right.", "quantities": [{"quantity": "the threshold at 0 K of dissociative attachment, with the electron on what is lost, in eV", "methods_and_checks": ["A threshold is the least energy that an electron has to bring for the parts at rest, with no barrier or resonance calculated, and a negative one means that the step gives out energy. Single points in PySCF, in a triple-zeta basis with diffuse functions (quadruple zeta for CCSD(T)), on ωB97X-D3(BJ) structures, with a shared spin–orbit shift and, unless the value is vertical, zero-point energy. A member may never have been made. Each ion has the lowest form that any start reached. Other isomers weren't searched for, and may lie lower. Thresholds of attachment aren't checked against measurements."], "members": [{"member": "e⁻ + TiCp2Me2 → TiCp2Me + CH3⁻", "ωB97M-V": 1.59, "PBE0-D3(BJ)": 1.71, "r²SCAN-D4": 1.81, "B2GP-PLYP-D3(BJ)": 2.01}, {"member": "e⁻ + TiCpMe3 → TiCpMe2 + CH3⁻", "ωB97M-V": 2.23, "PBE0-D3(BJ)": 2.36, "r²SCAN-D4": 2.51, "B2GP-PLYP-D3(BJ)": 2.52}, {"member": "e⁻ + TiMe4 → TiMe3 + CH3⁻", "ωB97M-V": 2.55, "PBE0-D3(BJ)": 2.68, "r²SCAN-D4": 2.81, "B2GP-PLYP-D3(BJ)": 2.78, "CCSD(T)": 2.73}], "agreement": {"margin": 0.05, "all methods": {"on_each_member's_sign": {"agree": 3, "disagree": 0}, "on_each_pair's_order": {"agree": 3, "disagree": 0}}, "PBE0-D3(BJ) against ωB97M-V": {"on_each_member's_sign": {"agree": 3, "disagree": 0}, "on_each_pair's_order": {"agree": 3, "disagree": 0}, "mean_difference": 0.127, "mean_absolute_difference_as_percent_of_the_mean_size": 6.0, "mean_absolute_difference_in_changes_between_members_as_percent_of_their_mean_size": 1.0}, "r²SCAN-D4 against ωB97M-V": {"on_each_member's_sign": {"agree": 3, "disagree": 0}, "on_each_pair's_order": {"agree": 3, "disagree": 0}, "mean_difference": 0.253, "mean_absolute_difference_as_percent_of_the_mean_size": 11.9, "mean_absolute_difference_in_changes_between_members_as_percent_of_their_mean_size": 6.2}, "B2GP-PLYP-D3(BJ) against ωB97M-V": {"on_each_member's_sign": {"agree": 3, "disagree": 0}, "on_each_pair's_order": {"agree": 3, "disagree": 0}, "mean_difference": 0.313, "mean_absolute_difference_as_percent_of_the_mean_size": 14.8, "mean_absolute_difference_in_changes_between_members_as_percent_of_their_mean_size": 19.8}}}, {"quantity": "the threshold at 0 K of dissociative ionisation, in eV", "methods_and_checks": ["A threshold is the least energy that an electron has to bring for the parts at rest, with no barrier or resonance calculated, and a negative one means that the step gives out energy. Single points in PySCF, in a triple-zeta basis with diffuse functions (quadruple zeta for CCSD(T)), on ωB97X-D3(BJ) structures, with a shared spin–orbit shift and, unless the value is vertical, zero-point energy. A member may never have been made. Each ion has the lowest form that any start reached. Other isomers weren't searched for, and may lie lower. The check that follows covers only the members that are marked as within it. On 16 measured thresholds of dissociative ionisation (of halomethanes, three hydrides and three carbonyls), ωB97M-V is off by a mean of 0.25 eV (2.1%), which passes the limit of 3% that was set beforehand, as do its trends."], "members": [{"member": "e⁻ + TiCp2Me2 → TiCp2Me⁺ + CH3 + 2 e⁻", "ωB97M-V": 8.02, "PBE0-D3(BJ)": 7.89, "r²SCAN-D4": 7.85, "B2GP-PLYP-D3(BJ)": 7.92}, {"member": "e⁻ + TiCpMe3 → TiCpMe2⁺ + CH3 + 2 e⁻", "ωB97M-V": 9.05, "PBE0-D3(BJ)": 8.91, "r²SCAN-D4": 8.83, "B2GP-PLYP-D3(BJ)": 8.97}, {"member": "e⁻ + TiMe4 → TiMe3⁺ + CH3 + 2 e⁻", "ωB97M-V": 9.59, "PBE0-D3(BJ)": 9.51, "r²SCAN-D4": 9.45, "B2GP-PLYP-D3(BJ)": 9.59, "CCSD(T)": 9.69}], "agreement": {"margin": 0.05, "all methods": {"on_each_member's_sign": {"agree": 3, "disagree": 0}, "on_each_pair's_order": {"agree": 3, "disagree": 0}}, "PBE0-D3(BJ) against ωB97M-V": {"on_each_member's_sign": {"agree": 3, "disagree": 0}, "on_each_pair's_order": {"agree": 3, "disagree": 0}, "mean_difference": -0.117, "mean_absolute_difference_as_percent_of_the_mean_size": 1.3, "mean_absolute_difference_in_changes_between_members_as_percent_of_their_mean_size": 3.8}, "r²SCAN-D4 against ωB97M-V": {"on_each_member's_sign": {"agree": 3, "disagree": 0}, "on_each_pair's_order": {"agree": 3, "disagree": 0}, "mean_difference": -0.177, "mean_absolute_difference_as_percent_of_the_mean_size": 2.0, "mean_absolute_difference_in_changes_between_members_as_percent_of_their_mean_size": 5.1}, "B2GP-PLYP-D3(BJ) against ωB97M-V": {"on_each_member's_sign": {"agree": 3, "disagree": 0}, "on_each_pair's_order": {"agree": 3, "disagree": 0}, "mean_difference": -0.06, "mean_absolute_difference_as_percent_of_the_mean_size": 0.7, "mean_absolute_difference_in_changes_between_members_as_percent_of_their_mean_size": 6.4}}}, {"quantity": "the threshold at 0 K of dissociative attachment, with the electron on what remains, in eV", "methods_and_checks": ["A threshold is the least energy that an electron has to bring for the parts at rest, with no barrier or resonance calculated, and a negative one means that the step gives out energy. Single points in PySCF, in a triple-zeta basis with diffuse functions (quadruple zeta for CCSD(T)), on ωB97X-D3(BJ) structures, with a shared spin–orbit shift and, unless the value is vertical, zero-point energy. A member may never have been made. Each ion has the lowest form that any start reached. Other isomers weren't searched for, and may lie lower. Thresholds of attachment aren't checked against measurements."], "members": [{"member": "e⁻ + TiCp2Me2 → TiCp2Me⁻ + CH3", "ωB97M-V": 1.27, "PBE0-D3(BJ)": 1.28, "r²SCAN-D4": 1.28, "B2GP-PLYP-D3(BJ)": 1.77}, {"member": "e⁻ + TiCpMe3 → TiCpMe2⁻ + CH3", "ωB97M-V": 1.65, "PBE0-D3(BJ)": 1.7, "r²SCAN-D4": 1.78, "B2GP-PLYP-D3(BJ)": 1.97}, {"member": "e⁻ + TiMe4 → TiMe3⁻ + CH3", "note": "The singlet of TiMe3⁻ lies too close to its triplet to be sure of its spin.", "ωB97M-V": 2.08, "PBE0-D3(BJ)": 2.13, "r²SCAN-D4": 2.3, "B2GP-PLYP-D3(BJ)": 2.28, "CCSD(T)": 2.3}], "agreement": {"margin": 0.05, "all methods": {"on_each_member's_sign": {"agree": 3, "disagree": 0}, "on_each_pair's_order": {"agree": 3, "disagree": 0}}, "PBE0-D3(BJ) against ωB97M-V": {"on_each_member's_sign": {"agree": 3, "disagree": 0}, "on_each_pair's_order": {"agree": 3, "disagree": 0}, "mean_difference": 0.0367, "mean_absolute_difference_as_percent_of_the_mean_size": 2.2, "mean_absolute_difference_in_changes_between_members_as_percent_of_their_mean_size": 4.9}, "r²SCAN-D4 against ωB97M-V": {"on_each_member's_sign": {"agree": 3, "disagree": 0}, "on_each_pair's_order": {"agree": 3, "disagree": 0}, "mean_difference": 0.12, "mean_absolute_difference_as_percent_of_the_mean_size": 7.2, "mean_absolute_difference_in_changes_between_members_as_percent_of_their_mean_size": 25.9}, "B2GP-PLYP-D3(BJ) against ωB97M-V": {"on_each_member's_sign": {"agree": 3, "disagree": 0}, "on_each_pair's_order": {"agree": 3, "disagree": 0}, "mean_difference": 0.34, "mean_absolute_difference_as_percent_of_the_mean_size": 20.4, "mean_absolute_difference_in_changes_between_members_as_percent_of_their_mean_size": 37.0}}}]}